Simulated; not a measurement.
{"formula": "Cs3CaCd2F9", "space_group": "P-3m1", "property": "electric field gradients and quadrupole couplings", "method": {"name": "r²SCAN", "program": "dft", "known_error": "In our tests on 74 crystals, 83 quadrupole couplings of various elements lay typically 10% from the measured ones, and within 25% four times in five, though small ones can be far off."}, "notes": ["The gradients are for atoms at rest. Vzz is the tensor's principal value of largest size. A coupling is the size of eQVzz/h, for the isotope's tabulated quadrupole moment Q (Stone, IAEA, INDC(NDS)-0833, 2021). A site's number counts its element's sites in the structure's order.", "The remaining notes are on the crystal's structure and ground state.", "The gap of a halide in r²SCAN is typically 25 to 35% too narrow, by our tests."], "structure": {"cell": {"a": 6.349, "c": 7.777}, "sites": [["Cs", "1a", 0, 0, 0], ["Cs", "2d", "1/3", "2/3", 0.33], ["Ca", "1b", 0, 0, 0.5], ["Cd", "2d", "1/3", "2/3", 0.833], ["F", "3e", 0.5, 0, 0], ["F", "6i", 0.1671, 0.8329, 0.6674]], "relaxed_in": "r²SCAN", "starting_structure": "a calculated one from the Alexandria database"}, "values": {"sites": {"Cs1": {"Vzz_1e21_V_per_m2": 0.62, "asymmetry": 0.0, "isotope": "133Cs", "quadrupole_coupling_size_MHz": 0.052, "highest_NQR_line_MHz": 0.011}, "Cs2": {"Vzz_1e21_V_per_m2": -0.29, "asymmetry": 0.0, "isotope": "133Cs", "quadrupole_coupling_size_MHz": 0.024, "highest_NQR_line_MHz": 0.005}, "Ca": {"Vzz_1e21_V_per_m2": -0.01, "asymmetry": 0.0, "Vzz_axis": "along c", "isotope": "43Ca", "quadrupole_coupling_size_MHz": 0.0095, "highest_NQR_line_MHz": 0.002}, "Cd": {"Vzz_1e21_V_per_m2": 0.029, "asymmetry": 0.0}, "F1": {"Vzz_1e21_V_per_m2": 8.62, "asymmetry": 0.0}, "F2": {"Vzz_1e21_V_per_m2": 5.09, "asymmetry": 0.0}}}, "ground_state": {"method": "r²SCAN", "program": "dft", "energy_above_hull_meV_per_atom": 0, "magnetic_order": "none"}, "run_times": {"this_property": ["r²SCAN single point with electric field gradients (15 atoms, 144 k-points): 20 s on 4 vCPUs (Intel Xeon)."]}}